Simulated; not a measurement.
{"formula": "CaIr2Si2", "space_group": "P4/nmm", "property": "Mössbauer parameters", "of": {"nucleus": "193Ir"}, "method": {"name": "r²SCAN", "program": "dft", "known_error": "These runs use's own PAW data, which differ from the ground state's."}, "notes": ["Spin–orbit coupling is left out, which can move the gradients at and beside Ir. In our tests it moved some heavy elements' by next to nothing, and Bi's in Bi₂Se₃ by over half."], "values": {"sites": {"Ir1": {"isomer_shift_mm_per_s": 0.11, "quadrupole_splitting_mm_per_s": 3.05, "Vzz_1e21_V_per_m2": 19.8, "asymmetry": 0, "Vzz_axis": "along c"}, "Ir2": {"isomer_shift_mm_per_s": 1.5, "quadrupole_splitting_mm_per_s": -2.1, "Vzz_1e21_V_per_m2": -13.6, "asymmetry": 0, "Vzz_axis": "along c (towards a neighbouring Si)"}}, "mean_isomer_shift_mm_per_s": 0.8}, "structure": {"origin_choice": 2, "cell": {"a": 4.104, "c": 9.933}, "sites": [["Ca", "2c", 0.25, 0.25, 0.251], ["Ir", "2a", 0.75, 0.25, 0], ["Ir", "2c", 0.25, 0.25, 0.6284], ["Si", "2b", 0.75, 0.25, 0.5], ["Si", "2c", 0.25, 0.25, 0.8737]], "relaxed_in": "r²SCAN", "starting_structure": "a calculated one, made by putting other elements into a structure from the Materials Project or the Crystallography Open Database and relaxing it with the learned potential PET-OMat"}, "ground_state": {"method": "r²SCAN", "program": "dft", "energy_above_hull_meV_per_atom": 53, "magnetic_order": "none"}, "notes_on_the_results": {"notes": ["The parameters are for atoms at rest. Velocities are for the γ ray of 73 keV. The splitting has the sign of eQVzz, for the ground level's tabulated quadrupole moment Q of +751 mb (Stone, IAEA, INDC(NDS)-0833, 2021). A site's number counts its element's sites in the structure's order.", "By Löwdin's projections in the DFT code, Ir1's d orbitals hold 8.14 electrons, and dxy + dx²−y² − (dxz + dyz)/2 − dz² is −0.25, with z along the axis of Vzz; Ir2's d orbitals hold 8.19 electrons, and dxy + dx²−y² − (dxz + dyz)/2 − dz² is +0.04, with z along the axis of Vzz. These counts move charge from anions to cations, so they compare only between sites with like neighbours, and to about 0.03 electron. A positive imbalance makes Vzz more positive, but uneven p orbitals, which aren't counted, often outweigh it.", "The isomer shift is against Ir metal, from the density at the nucleus by a straight line that is fitted to the measured shifts of 7 sites. So few sites make the known error itself unsure, and five of them are complex ions, which we calculated in salts of our own choice.", "The remaining notes are on the crystal's structure and ground state.", "The crystal lies 53 meV per atom above another structure of this formula, one built by analogy with a form of CaRh₂Si₂, in space group I4/mmm."]}, "run_times": {"this_property": ["r²SCAN single point with electric field gradients (10 atoms, 2,352 k-points): 83 s on 4 vCPUs (Intel Xeon).", "r²SCAN single point with electric field gradients on a coarser k-mesh as a check (10 atoms, 1,152 k-points): 56 s on 4 vCPUs (Intel Xeon).", "r²SCAN single point (10 atoms, 576 k-points): 15 s on 4 vCPUs (AMD EPYC).", "Together these used 10 vCPU-minutes."]}}